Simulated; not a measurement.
{"formula": "BaDyFe2O5", "space_group": "Pmma", "property": "effective masses", "method": {"name": "r²SCAN+U without spin–orbit coupling or phonons, as the bare bands' conductivity masses, averaged over each edge's carriers at 300 K", "program": "Our DFT code and BoltzTraP2 26.3.1"}, "notes": ["A carrier's mass is the harmonic mean over directions.", "The distance to the next band is the least at one k-point, among the states within 0.1 eV of the edge.", "Real 4f levels, which are left out, can lie within the gap, and then take the place of a band edge.", "The moments are held in their order, which a real crystal may have lost at 300 K. Another order, even of nearly the same energy, can halve or double a heavy mass.", "Values are capped at 50 mₑ. A heavier mass is only rough, and the interpolation's noise can make it far too light.", "These masses can depend strongly on the U, and with the same U two codes differed by a quarter in one of our tests. Real carriers in such a crystal may hop as small polarons, which are left out.", "The remaining notes are on the crystal's structure and ground state.", "Dy is calculated as trivalent, with its 4f electrons held in the core, so their moment and levels are left out. Its PAW file is pslibrary's, regenerated with an added f projector that was set by agreement with VASP.", "In our tests on oxides, the gap in r²SCAN with a U missed measured ones by 0.5 eV on average, and was about as often too wide as too narrow.", "r²SCAN+U can choose the wrong magnetic order, or give one to a crystal that really has none."], "caution": "Some of these results are doubtful; see the notes after them.", "values": {"electron_mass_mₑ": 1.2, "electron_masses_by_direction_mₑ": {"along c": 0.69, "along a": 1.4, "along b": 2.7}, "electron_density_of_states_mass_mₑ": 1.3, "effective_density_of_conduction_states_at_300_K_per_cm3": 3.6e+19, "distance_to_the_next_conduction_band_of_its_spin_eV": 0.29, "hole_mass_mₑ": 8.7, "hole_masses_by_direction_mₑ": {"along a": 3.2, "along c": 41, "along b": "over 50"}, "hole_density_of_states_mass_mₑ": 13, "effective_density_of_valence_states_at_300_K_per_cm3": 1.2e+21, "distance_to_the_next_valence_band_of_its_spin_eV": 0.0}, "structure": {"cell": {"a": 8.059, "b": 3.843, "c": 7.56}, "sites": [["Ba", "2a", 0, 0, 0], ["Dy", "2c", 0, 0, 0.5], ["Fe", "2f", 0.25, 0.5, 0.2554], ["Fe", "2f", 0.25, 0.5, 0.7306], ["O", "2e", 0.25, 0, 0.315], ["O", "2e", 0.25, 0, 0.6771], ["O", "2f", 0.25, 0.5, 0.0051], ["O", "4j", 0.0126, 0.5, 0.313]], "relaxed_in": "r²SCAN+U (U = 2.5 eV on Fe)", "starting_structure": "a measured one from the Crystallography Open Database"}, "ground_state": {"method": "r²SCAN+U", "program": "our DFT code", "energy_above_hull_meV_per_atom": 16, "magnetic_order_without_4f_moments": "antiferromagnetic"}, "notes_on_the_results": {"notes": ["Holes: 3.22 mₑ along a, 41.1 along c and 94 along b, with a harmonic mean of 8.68. Their density-of-states mass, with all bands and valleys, is 13.2 mₑ. At the edge's own wavevector, the next band of its spin lies 0.08 eV lower. Among the states within 0.1 eV of the edge, that vertical distance falls to zero.", "The magnetic cell is twice as large as the crystal's primitive cell. That folds the bands, so the next band can be the same one, brought from another wavevector.", "A check of the slopes at some points suggests that the interpolation makes the holes about 7% too light.", "The remaining notes are on the crystal's structure and ground state.", "The lowest calculated mixture of competing phases rests on the fitted energy of Fe, with which that metal's compounds are usually off by 0.1 eV for each of its atoms, and seldom by over 0.3. Alloys and other metal-rich compounds of Fe are left out in r²SCAN+U, and one of them might lower the mixture."], "on_the_method": {"known_error": "We have no test on magnets or on bands as narrow as its holes', whose masses depend strongly on the functional and the U, and whose real carriers often hop as small polarons."}}, "run_times": {"this_property": ["Our DFT code, r²SCAN+U single point with band energies, 7 runs (36 atoms, 96 k-points, spin-polarised): from 32 s (bands at 1 k-point) to 3.0 min (bands at 253 k-points) on 16 vCPUs (AMD EPYC), summing to 14 min.", "BoltzTraP2, band interpolation and Boltzmann transport (36 atoms, 12 bands, 530 irreducible k-points): 9 s on 4 vCPUs (AMD EPYC).", "Together these used 3.7 vCPU-hours."]}}